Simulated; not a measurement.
{"formula": "Ge", "space_group": "Fd-3m", "property": "point defect", "of": {"defect": "Te on Ge's site"}, "method": {"name": "DD-RSH-CAM supercell at one k-point, with the atoms relaxed from where r²SCAN left them after a search in PBEsol, and corrected for its size, with r²SCAN's changes of energy in a larger supercell of 128 atoms", "program": "VASP 6.6.1, with our DFT code for the band gap and the permittivities, our DFT code for the step to the valence-band top, and pydefect 0.10.1 for the correction", "known_error": "This sort of defect wasn't checked systematically, but donors' levels deeper than 0.1 eV were 0.4 eV from measured ones on average, and anion vacancies' 0.2 eV; those tests had no larger supercell and no relaxation in the hybrid. This method failed a later check on impurities in Ge, which was that check's only host with a gap under 1 eV. It missed 3 of 7 measured levels, and we allowed at most a fifth. With each missed one put at a band edge, it was off by 30% of the gap on average, and a guess of mid-gap by 38%. That leaves out 23 more, which it hadn't settled or hadn't been run for. Any check of this hybrid's levels against measurement, here or in the notes, used r²SCAN's step from the supercell's highest filled level to the valence-band top. None was repeated with the hybrid's own step, which is used here. That step is calculated in our DFT code, and is taken to be the same in VASP."}, "notes": ["Only the nearest neighbours are listed, so longer bonds may be left out."], "caution": "Some of these results are doubtful; see the notes after them.", "structure": {"origin_choice": 2, "cell": {"a": 5.673}, "sites": [["Ge", "8a", 0.125, 0.125, 0.125]], "relaxed_in": "r²SCAN", "starting_structure": "a measured one from the Crystallography Open Database"}, "values": {"host_band_gap_eV": 0.69, "stable_charges": [2, 1, 0], "further_charges_may_be_stable": true, "transition_levels": [{"charges": "+2/+1", "above_valence_band_eV": 0.47, "below_conduction_band_eV": 0.21}, {"charges": "+1/0", "above_valence_band_eV": null, "below_conduction_band_eV": null}], "capture_of_a_carrier": {"charge_before": 1, "captures": "hole", "zero_phonon_line_eV": 0.47, "relaxation_energy_eV": 0.14, "mean_phonon_energy_meV": 26, "huang_rhys_factor": null, "classical_barrier_to_nonradiative_capture_eV": null, "emission_peak_if_radiative_eV": 0.34, "emission_width_at_300_K_eV": 0.2}}, "measured": ["Measured on Ge (Fd-3m): defect level below the conduction band 93 meV (for Te, double donor, neutral state D0 (0/+), substitutional).", "Measured on Ge (Fd-3m): defect level below the conduction band 0.3 eV (for Te, donor, second of two levels).", "Measured on Ge (Fd-3m): defect level below the conduction band 0.3 eV (for Te, double donor, second ionization).", "Measured on Ge (Fd-3m): defect level below the conduction band 93 meV (for Te, substitutional double donor, neutral state D0 (0/+))."], "ground_state": {"method": "r²SCAN", "program": "our DFT code", "energy_above_hull_meV_per_atom": 0, "magnetic_order": "none"}, "notes_on_the_results": {"notes": ["Charges from +2 to −4 were calculated, in a supercell of 54 atoms whose images lie 12.0 Å apart. There, at one mean-value k-point, away from Γ, VASP relaxed 26 defect structures with PBEsol, and then, with r²SCAN, the best at each charge that the defect held. A relaxation stops, often at its first step in the second functional, once it is predicted to gain under 4 meV more in the first or 8 meV in the second, and that gain is counted. One that runs out of steps may have up to 50 meV left. The size correction (after Kumagai and Oba) uses a static permittivity of 17.5. Across a direct gap of only 0.37 eV that permittivity may be too large, and so the correction too small.", "VASP then relaxed the perfect cell and seven of the defect's structures in DD-RSH-CAM, on the same lattice. The perfect cell's atoms hardly moved. The valence-band top is the perfect cell's highest level, moved by DD-RSH-CAM's own step from its k-point to the true top, and the gap of 0.7 eV is DD-RSH-CAM's by our DFT code. The step from the perfect cell's highest filled level to the valence-band top is 0.26 eV, by two DD-RSH-CAM runs in our DFT code on r²SCAN's structures: the perfect supercell at its one k-point, and the crystal's own cell on a k-mesh. Having only one k-point shifts that level, usually downwards through the exact exchange, and counting the step from it cancels that error. DD-RSH-CAM's share of exact exchange falls from 100% at short range to 6% at long range, which is the inverse of the crystal's electronic permittivity, and is half way between at 0.4 Å.", "With r²SCAN, VASP also relaxed the states that are stable or nearly so in a larger supercell, of 128 atoms whose images lie 16.0 Å apart, and corrected them likewise. That changed their energies by −0.01 eV at +2, 0.00 eV at +1 and +0.07 eV at 0. DD-RSH-CAM wasn't run in that cell, and its energies at those charges are given the same changes.", "As the Fermi level rises through the gap, the defect's charge goes from +2 to +1, then 0. (+2/+1) lies 0.47 eV above the valence-band top and 0.21 eV below the conduction-band bottom. (+1/0) isn't settled: at a charge of 0, a further electron may well be held like the one before it, but this method can't show by how much. It isn't known whether the defect can turn negative.", "Counting from the valence-band top, the study from r²SCAN's energies, in HSE06's gap of 0.8 eV, has (+2/+1) at 0.41 eV; (+1/0) at 0.74 eV. That puts (+2/+1) 0.35 eV and (+1/0) 0.03 eV below HSE06's conduction-band bottom.", "At a charge of +2, it has 4 Ge at 2.70 Å, where Ge had 4 Ge at 2.46 Å. At a charge of +1, with one unpaired electron and 61% of the atoms' spin on two Ge and one Te, it has 4 Ge at 2.69 to 2.72 Å, where Ge had 4 Ge at 2.46 Å.", "At a charge of 0 it can rearrange, but the best such structure that was found misses being stable by 0.09 eV where it comes nearest: it has 3 Ge at 2.69 Å, where Ge had 4 Ge at 2.46 Å, and lies 0.4 Å off the site, and one Ge atom has moved 1.3 Å away from the defect's site.", "The defect's own relaxation in DD-RSH-CAM gained 0.00 eV at +2, 0.01 eV at +1, 0.02 eV at 0, 0.02 eV at −1, 0.01 eV at −2, 0.02 eV at −3 and 0.01 eV at −4.", "At a charge of +1 the defect can capture a hole from the valence-band top, which frees 0.47 eV. The atoms then move, by 2.4 amu^½ Å in mass-weighted distance, and give 0.14 eV to phonons, so the emission peaks at 0.34 eV. Of that relaxation, 0.02 eV is the correction for the cell's size, mostly for the ions' polarisation beyond it. The motion and its forces are only those within the cell. By the forces that set off that motion, the phonons' mean energy is 26 meV. That makes the band 0.14 eV wide at half its height in the cold, and 0.20 eV at 300 K. The classical barrier to capture and the Huang–Rhys factor are too sensitive to the small forces that were left on the initial structure to be given. Any error in DD-RSH-CAM's gap passes into these energies. Stiff modes rule the phonons' mean energy, so a Huang–Rhys factor made from it would be a lower bound. This hybrid's light wasn't checked against measurement.", "These further numbers aren't settled. By DD-RSH-CAM's own states, at +2, +1, 0, −1, −2, −3 and −4, (+1/0) lies 0.09 eV inside the conduction band.", "The remaining notes are on the crystal's structure and ground state.", "In r²SCAN, a gap as narrow as this crystal's is often half the real one, or less."]}, "run_times": {"this_property": ["Our DFT code, r²SCAN DFPT permittivity and Born charges with their ground state (2 atoms, 9×9×9 k-mesh, 9×9×9 k-mesh for the density and further k-points of its own for the field's response): 17 s on 4 vCPUs (Intel Xeon).", "Our DFT code, RPA@r²SCAN dielectric matrix at one q-point with its ground state (2 atoms, 2×2×2 k-mesh, 410 empty bands, 150 eV screening cutoff): 4 s on 4 vCPUs (Intel Xeon).", "Our DFT code, DD-RSH-CAM single point (2 atoms, 7×7×7 k-mesh): 5 s on 16 vCPUs (AMD EPYC).", "Our DFT code, DD-RSH-CAM's screened stand-in single point with band energies (2 atoms, 7×7×7 k-mesh, bands at 3 k-points): 13 s on 16 vCPUs (AMD EPYC).", "Our DFT code, r²SCAN single point (2 atoms, 6×6×6 k-mesh): 4 s on 4 vCPUs (Intel Xeon).", "Our DFT code, HSE06 single point with band energies (2 atoms, 7×7×7 k-mesh, bands at 3 k-points): 10 s on 16 vCPUs (AMD EPYC).", "Our DFT code, r²SCAN single point with band energies (2 atoms, 7×7×7 k-mesh, bands at 4 k-points): 5 s on 4 vCPUs (Intel Xeon).", "Our DFT code, r²SCAN DFPT Γ-point phonons, permittivity and Born charges with their ground state (2 atoms, 9×9×9 k-mesh, 9×9×9 k-mesh for the density and further k-points of its own for the field's response): 20 s on 4 vCPUs (Intel Xeon).", "pydefect, finite-size charge corrections, 37 runs: 2 to 3 s each on 4 vCPUs, summing to 79 s.", "Our DFT code, DD-RSH-CAM single point of the perfect supercell for the step to the valence-band top (54 atoms, 1 k-point): 64 s on 16 vCPUs (Intel Xeon).", "Our DFT code, DD-RSH-CAM single point with band edges for the step to the valence-band top (2 atoms, 576 k-points): 32 s on 16 vCPUs (Intel Xeon).", "Its runs, timed or not, include those on the perfect crystal, and the semilocal search for the defect's structures."]}}